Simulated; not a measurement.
{"formula": "Y8PtCu2", "space_group": "C2/m", "property": "electric field gradients and quadrupole couplings", "method": {"name": "r²SCAN", "program": "dft", "known_error": "These runs use the DFT code's usual PAW data, as the ground state did."}, "notes": ["The gradients are for atoms at rest. Vzz is the tensor's principal value of largest size. A coupling is the size of eQVzz/h, for the isotope's tabulated quadrupole moment Q (Stone, IAEA, INDC(NDS)-0833, 2021). A site's number counts its element's sites in the structure's order.", "Spin–orbit coupling is left out, which can move the gradients at and beside Pt. In our tests it moved some heavy elements' by next to nothing, and Bi's in Bi₂Se₃ by over half.", "We haven't compared a gradient at Pt with measurement, so the known error doesn't cover it.", "The gradients are those of the magnetic state, whose order, uneven filling of the orbitals or slight distortion can give a site a gradient or an asymmetry that the structure's symmetry forbids. Where it makes a site's atoms differ, the largest is given. An NQR line leaves out the hyperfine field of that order, which would split it."], "caution": "Some of these results are doubtful; see the notes after them.", "values": {"sites": {"Y1": {"Vzz_1e21_V_per_m2": -5.55, "asymmetry": 0.18}, "Y2": {"Vzz_1e21_V_per_m2": -4.32, "asymmetry": 0.13}, "Y3": {"Vzz_1e21_V_per_m2": -1.6, "asymmetry": 0.08}, "Y4": {"Vzz_1e21_V_per_m2": 2.9, "asymmetry": 0.11}, "Pt": {"Vzz_1e21_V_per_m2": 8.97, "asymmetry": 0.25, "Vzz_axis": "towards a neighbouring Y"}, "Cu": {"Vzz_1e21_V_per_m2": -4.6, "asymmetry": 0.74, "isotope": "63Cu", "quadrupole_coupling_size_MHz": 24.5, "highest_NQR_line_MHz": 13.3}}}, "structure": {"cell": {"a": 17.489, "b": 5.111, "c": 6.691, "beta": 105.69}, "sites": [["Y", "4i", 0.0893, 0, 0.4411], ["Y", "4i", 0.1686, 0, 0.9787], ["Y", "4i", 0.2986, 0, 0.6649], ["Y", "4i", 0.4645, 0, 0.2087], ["Pt", "2a", 0, 0, 0], ["Cu", "4i", 0.3137, 0, 0.2691]], "relaxed_in": "r²SCAN", "starting_structure": "a calculated one from the Alexandria database"}, "ground_state": {"method": "r²SCAN", "program": "dft", "energy_above_hull_meV_per_atom": 48, "magnetic_order": "ferromagnetic", "kind_of_order_is_decided_in_this_method": false}, "notes_on_the_results": {"notes": ["By Löwdin's projections in the DFT code, Pt's d orbitals hold 8.96 electrons, and dxy + dx²−y² − (dxz + dyz)/2 − dz² is +0.02, with z along the axis of Vzz. These counts move charge from anions to cations, so they compare only between sites with like neighbours, and to about 0.03 electron. A positive imbalance makes Vzz more positive, but uneven p orbitals, which aren't counted, often outweigh it.", "The gradient at Pt is what is left of large parts that cancel.", "At Y1, Y2, Y3, Y4 and Cu, a coarser mesh of k-points may change the gradient by up to a quarter, or by 0.04 × 10²¹ V/m² where it is small.", "The remaining notes are on the crystal's structure and ground state.", "The magnetic order is undecided, since the lowest states are too close to rank with confidence. DFT often gives a metal weak moments that the real one lacks, so this one's may not be real."]}, "run_times": {"this_property": ["r²SCAN single point with electric field gradients (11 atoms, 768 k-points, spin-polarised): 2.1 min on 16 vCPUs (Intel Xeon).", "r²SCAN single point with electric field gradients on a coarser k-mesh as a check (11 atoms, 320 k-points, spin-polarised): 68 s on 16 vCPUs (Intel Xeon).", "r²SCAN single point (11 atoms, 320 k-points, spin-polarised): 69 s on 16 vCPUs (AMD EPYC).", "Together these used 71 vCPU-minutes."]}}